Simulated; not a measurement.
{"formula": "EuCuF6", "space_group": "R-3", "property": "band gap", "method": {"name": "HSE06, without phonons or spin–orbit coupling", "program": "dft", "known_error": "In our tests on 44 magnetic insulators of 3d metals, HSE06 missed the measured gap, mostly an edge of absorption, by 0.7 eV on average, and was usually too wide."}, "notes": ["Whether the gap is direct is judged in the zone of the magnetic cell, which is twice as large as the crystal's primitive cell and folds its bands.", "Excitations within a partly filled d shell can absorb light far below this gap.", "HSE06 with spin–orbit coupling isn't set up here for magnets.", "Spin–orbit coupling, which is left out, splits a partly filled f shell, and may change this gap markedly.", "The remaining notes are on the crystal's structure and ground state.", "r²SCAN puts Eu's filled 4f levels too high, which narrows the gap of a compound of divalent Eu or closes it, and its volume can be 5% too small. It also binds trivalent Eu too weakly, by about 0.6 eV for each Eu atom beyond its usual error, in our test against measurement.", "r²SCAN can choose the wrong magnetic order, or give one to a crystal that really has none."], "caution": "The crystal's structure or ground state is in some doubt; see the notes after the results.", "structure": {"cell": {"a": 5.181, "c": 14.459}, "sites": [["Eu", "3a", 0, 0, 0], ["Cu", "3b", 0, 0, 0.5], ["F", "18f", 0.0364, 0.3742, 0.2431]], "relaxed_in": "r²SCAN", "starting_structure": "a calculated one from the Alexandria database"}, "values": {"band_gap_eV": 3.87, "gap_type": "indirect", "least_direct_gap_eV": 3.95, "band_gap_with_spin_orbit_eV": null}, "ground_state": {"method": "r²SCAN", "program": "dft", "energy_above_hull_meV_per_atom": 60, "band_gap_eV": 0.88, "magnetic_order": "antiferromagnetic"}, "notes_on_the_results": {"notes": ["The remaining notes are on the crystal's structure and ground state.", "Its Eu has a moment of about 6 μB, which marks it as trivalent, or nearly so. The real trivalent ion has no moment in its ground state, since its orbital moment, which is left out here, cancels its spin. r²SCAN also puts its one empty majority-spin 4f level at or just above the Fermi level, which closes any real gap or makes it far too narrow.", "In its magnetic order, a distortion strains the crystal by up to 3.0% and shifts atoms by up to 0.06 Å, which is averaged out in the structure that is given."]}, "run_times": {"this_property": ["HSE06 single point with band energies (16 atoms, 36 k-points, bands at 9 k-points, spin-polarised): 26 s on 16 vCPUs (AMD EPYC)."]}}